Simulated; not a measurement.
{"formula": "Sb2Te3", "space_group": "C2/m", "property": "Seebeck coefficient against doping and temperature", "of": {"carriers": "electrons"}, "method": {"name": "Boltzmann equation at a constant relaxation time, on HSE06's bands with spin–orbit coupling, as our own script fitted them to its levels and r²SCAN's", "program": "The DFT code and BoltzTraP2 26.3.1", "known_error": "In our tests on 16 doped crystals with gaps under 1 eV in r²SCAN, it missed 66 measured coefficients by 20 μV/K in the median, and nine in ten by under 70. Our checks add no k-points between the lines that a note describes, so a value can occasionally be off by several times what they show, above all where many bands cross near an edge, as in a supercell."}, "notes": ["The undoped values hang on the gap, and the coefficient above all on the assumption that electrons and holes have the same relaxation time. At 300 K they hold only for a perfect crystal, since a real one's defects can outnumber so few carriers.", "Each mass is that of one parabolic band with as many electrons and the same conductivity or Seebeck coefficient. Those are of the electrons alone, and count the undoped crystal's own among them.", "The values without an axis are for grains of all orientations side by side. In so low a symmetry the axes are the conductivity's principal ones, which are found anew at each doping and temperature.", "While one sign of carrier conducts, the coefficient depends on how the relaxation time changes with energy, and not on its length. The second set of values has scattering in proportion to the density of states, which in doped crystals missed measurements by more, nearly always falling short, and sometimes had the wrong sign.", "The highest power factor is sought among the dopings of 10¹⁷ to 10²¹ per cm³ that give the coefficient the carriers' own sign, and leave the Fermi level within 0.5 eV of the gap.", "Doping only moves the Fermi level in the static crystal's bands, which is crude at 10²¹ per cm³. Phonon drag and polarons are left out, and whether the crystal can be so doped or so heated isn't calculated.", "The remaining notes are on the crystal's structure and ground state.", "The ground state's two gaps alone don't show whether spin–orbit coupling has inverted the bands.", "Without spin–orbit coupling, a narrow gap in r²SCAN+rVV10 of a compound of Sb, Te, Hg or Tl can be too wide as well as too narrow.", "With spin–orbit coupling a gap in r²SCAN+rVV10 is usually too narrow, unless the bands are inverted, so it needn't be nearer the real one than the gap without."], "structure": {"cell": {"a": 15.457, "b": 4.247, "c": 10.175, "beta": 95.4}, "sites": [["Sb", "4i", 0.0185, 0, 0.2855], ["Sb", "4i", 0.2352, 0, 0.6837], ["Te", "4i", 0.1698, 0, 0.1454], ["Te", "4i", 0.3638, 0, 0.5035], ["Te", "4i", 0.427, 0, 0.1381]], "relaxed_in": "r²SCAN+rVV10", "starting_structure": "a calculated one from the Materials Project"}, "values": {"net_doping_per_cm3": [1e+18, 1e+19, 1e+20, 1e+21], "seebeck_coefficient_microvolt_per_K": {"300 K": [-377, -202, -72, -24], "600 K": [-308, -297, -130, -45], "900 K": [-78, -240, -178, -66]}, "seebeck_coefficient_with_scattering_by_density_of_states_microvolt_per_K": {"300 K": [-270, -104, -41, 12], "600 K": [-236, -206, -68, 32], "900 K": [-76, -178, -101, 29]}, "seebeck_coefficient_by_axis_microvolt_per_K": {"best conducting": {"300 K": [-373, -198, -70, -18], "600 K": [-287, -292, -126, -39], "900 K": [-56, -226, -172, -63]}, "second": {"300 K": [-385, -210, -76, -18], "600 K": [-367, -307, -133, -30], "900 K": [-112, -286, -177, -45]}, "third": {"300 K": [-374, -196, -67, -44], "600 K": [-246, -289, -133, -79], "900 K": [-73, -184, -196, -105]}}, "conductivity_over_relaxation_time_1e18_per_ohm_m_s": {"300 K": [0.19, 1.8, 13, 52], "600 K": [0.21, 1.4, 11, 49], "900 K": [1.0, 1.5, 9.4, 45]}, "conductivity_over_relaxation_time_by_axis_1e18_per_ohm_m_s": {"best conducting": {"300 K": [0.28, 2.5, 17, 60], "600 K": [0.3, 1.9, 15, 58], "900 K": [1.4, 2.0, 12, 55]}, "second": {"300 K": [0.2, 1.9, 16, 60], "600 K": [0.22, 1.6, 14, 55], "900 K": [1.0, 1.6, 11, 49]}, "third": {"300 K": [0.1, 0.92, 5.9, 35], "600 K": [0.12, 0.69, 5.3, 34], "900 K": [0.62, 0.82, 4.7, 32]}}, "undoped_seebeck_coefficient_microvolt_per_K": {"300 K": -25, "600 K": -37, "900 K": -46}, "undoped_seebeck_coefficient_with_scattering_by_density_of_states_microvolt_per_K": {"300 K": null, "600 K": -25, "900 K": -55}, "undoped_seebeck_coefficient_by_axis_microvolt_per_K": {"best conducting": {"300 K": 21, "600 K": -5, "900 K": -24}, "second": {"300 K": null, "600 K": 13, "900 K": -62}, "third": {"300 K": -529, "600 K": -222, "900 K": -72}}, "undoped_conductivity_over_relaxation_time_1e18_per_ohm_m_s": {"300 K": 0.0012, "600 K": 0.15, "900 K": 1.0}, "undoped_conductivity_over_relaxation_time_by_axis_1e18_per_ohm_m_s": {"best conducting": {"300 K": 0.0019, "600 K": 0.22, "900 K": 1.4}, "second": {"300 K": 0.0013, "600 K": 0.16, "900 K": 0.98}, "third": {"300 K": 0.00051, "600 K": 0.082, "900 K": 0.61}}, "undoped_carriers_of_each_sign_per_cm3": {"300 K": 3200000000000000.0, "600 K": 5.8e+17, "900 K": 5.3e+18}, "fermi_level_above_the_conduction_band_bottom_eV": {"300 K": [-0.04, 0.03, 0.15, 0.43], "600 K": [-0.14, -0.03, 0.12, 0.41], "900 K": [-0.17, -0.11, 0.08, 0.38]}, "conductivity_mass_in_electron_masses": {"300 K": [0.14, 0.16, 0.22, 0.55], "600 K": [0.2, 0.2, 0.25, 0.57], "900 K": [0.26, 0.26, 0.3, 0.62]}, "seebeck_mass_in_electron_masses": {"300 K": [0.4, 0.45, 0.54, 0.78], "600 K": [0.5, 0.51, 0.54, 0.76], "900 K": [0.55, 0.55, 0.58, 0.75]}, "highest_power_factor_over_relaxation_time_1e10_W_per_m_K2_s": {"300 K": 8.9, "600 K": 20, "900 K": 30}, "doping_at_that_power_factor_per_cm3": {"300 K": 4e+19, "600 K": 7e+19, "900 K": 1e+20}, "seebeck_coefficient_at_that_power_factor_microvolt_per_K": {"300 K": -127, "600 K": -158, "900 K": -158}, "gap_of_these_bands_eV": 0.38}, "ground_state": {"method": "r²SCAN+rVV10", "program": "dft", "energy_above_hull_meV_per_atom": null, "magnetic_order": "none"}, "notes_on_the_results": {"notes": ["The bands are r²SCAN's, corrected by a fit to HSE06's own levels at 36 k-points. Near the edges the fit misses a point that is left out of it by about 6 meV, on average.", "The bands have a gap of 0.38 eV, against a gap of 0.24 eV in r²SCAN with spin–orbit coupling. HSE06 was made self-consistent on a thin k-mesh, which can widen a narrow gap by about 0.05 eV.", "Within 0.3 eV of their bottom, the conduction bands have minima at a point near k = (0.77, 0, −0.14) (2 valleys) and at a point near k = (0.06, 0, 0.19) (2 valleys, 0.02 eV higher). Here k is in the reciprocal axes of the conventional cell. Valleys with a barrier of under 15 meV between them count as one. Where two bands cross, the interpolation can make the crossing look like a valley.", "The sums count the calculated bands' states within 1.2 eV of the band edges, with BoltzTraP2's limit on the Fermi function's argument (fd._FD_XMAX) set to 60. For the second set, our script finds the mean squared velocity at each energy in bins of 0.005 meV, on up to eight randomly shifted k-meshes.", "BoltzTraP2 interpolated the bands from 2,217 k-points that symmetry leaves distinct, and misses further points near the edges by about 1 meV. The crystal's lattice planes lie up to 10.1 Å apart, so each k-point near a band edge was put on a line of 12 across the zone, at right angles to those planes. As a check, the sums were repeated with lines of half as many, and with a Fourier series that is smoother from one line to the next, each time with other random shifts. That changes the given tables of Seebeck coefficients and conductivities by 4% or less, with a coefficient's size taken as at least 86 μV/K and at most 500. Any that it changes by over 5%, or doesn't give, is null, as is an axis's coefficient wherever its conductivity is. So is any mass or power factor that rests on one, or itself changes by over 10%, or whose best doping isn't settled.", "The undoped crystal's own electrons and holes change the coefficient by 10 μV/K or more up to 10¹⁸ per cm³ at 600 K and up to 10¹⁹ at 900 K, and the second set's often at heavier doping and lower temperature too. Those values hang on the gap, and on giving electrons and holes the same relaxation time."]}, "run_times": {"this_property": ["r²SCAN single point, 2 runs (10 atoms): 9 s (36 k-points) and 16 s (120 k-points) on 4 vCPUs (AMD EPYC).", "r²SCAN single point with band energies, 4 runs (10 atoms, 81 k-points): from 7 s (bands at 68 k-points) to 13 s (bands at 132 k-points) on 16 vCPUs (AMD EPYC), summing to 39 s.", "r²SCAN single point with band energies, 2 runs (10 atoms, 81 k-points): 13 s (bands at 10 k-points) and 18 s (bands at 30 k-points) on 4 vCPUs (AMD EPYC).", "r²SCAN+SOC single point with band energies, 28 runs (10 atoms, 60 k-points): from 14 s (bands at 6 k-points) to 4.2 min (bands at 90 k-points) on 16 vCPUs, summing to 35 min.", "Gaussian-process model of a hybrid's correction to the bands, 3 runs: 2 s each on 4 vCPUs (AMD EPYC), summing to 6 s.", "HSE06+SOC single point with band energies, 3 runs (10 atoms, 15 k-points, light settings): from 65 s (bands at 9 k-points) to 90 s (bands at 12 k-points) on 32 vCPUs (AMD EPYC), summing to 3.9 min.", "BoltzTraP2, band interpolation and Boltzmann transport, 3 runs (10 atoms, 9 bands): from 70 s to 2.7 min (both of those: 2,217 irreducible k-points) on 4 vCPUs (AMD EPYC), summing to 5.7 min.", "BoltzTraP2, band interpolation and search for valleys (10 atoms, 9 bands, 700 irreducible k-points): 42 s on 4 vCPUs (AMD EPYC).", "Together these used 12 vCPU-hours."]}}